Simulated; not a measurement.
{"property": "binding of a point defect to a dislocation", "host": "CdTe", "host_structure": "zinc-blende", "dislocation": "Frank partial of interstitial type", "burgers_vector": "1/3⟨111⟩, 3.79 Å long", "line": "⟨110⟩", "fault_plane": "{111}", "core": "Cd core", "form": "a bonding that the learned potential proposed", "defect": "In in place of Cd", "series": ["Substitutes for Cd, and its vacancy, at the Frank partial of interstitial type (Cd core) in CdTe, by defect", "In in place of Cd at the dislocations of CdTe, by dislocation"], "definition": "The defect's energy in the perfect crystal less that at its best place found at the core, each over the same cell without it, so that a positive value means attraction. The defect is defined by the atoms added and removed, and may take any shape. The main value has the Fermi level 65% of the way up each method's own gap, which is about as near to the middle as the clean cores stay neutral in HSE06, and on each side the charge that HSE06 makes stable there, among those found. The cores' own bands keep their filling.", "cell": "A periodic cell of 624 atoms, 18.5 Å long along the line, has two straight dislocations of opposite sign, joined by a ribbon of extrinsic stacking fault. Each lies 24 Å from the nearest other, and the cell was strained to cancel its mean stress, except along the line. The two cores are chemically unlike, and can carry opposite charges, which shifts each one's electrostatic potential. One dislocation takes the defect.", "method": "Plane-wave PAW DFT in our DFT code, at 0 K, with no vibrations or spin–orbit coupling. Every run has a cutoff of 330 eV (the middle of its fade, and below the program's default for many elements), with our DFT code's larger frozen core for Cd and Te, and Gaussian smearing of 0.01 eV. r²SCAN relaxed the structures, at its own lattice. The values in HSE06 and a dielectric-dependent r²SCAN hybrid (13.3% exact exchange, which is 1/ε∞ in r²SCAN) are single points on those. Each supercell's energy follows our DFT code's search for lower electronic states, magnetic ones included. The reference is a perfect supercell of 576 atoms with the same length along the line. Forces are under 0.02 eV/Å, at the k-point (¼, ¼, ¼). Charged cells have Kumagai and Oba's correction, with r²SCAN's static permittivity (a mean of 10.7), and the two cells are aligned by the potential at the atoms farthest from the cores. A charge counts only where our own test finds its carriers bound to the defect, and not spread through the cell or along a core. A carrier that only a hybrid's own relaxation would trap is missed.", "search": "At the core the learned potential PET-MAD made 64 relaxations, from unlike sites and from random leaps. At each charge of the main search another learned potential relaxed 44 starts. DFT relaxed 40 structures: the lowest of those and some sites picked for their strain or bonding, and at other charges its own lowest and some with a bond opened. The perfect crystal was searched likewise, with 4 in DFT.", "known_errors": "This kind of calculation missed its small check against measurements. In Si, r²SCAN binds neutral O 44% and neutral B 90% more strongly than measured, and neutral Au 53% more weakly, though measurements average over sites. A weaker check of sites, mostly against images of nitride alloys, passed with 9 of 10: in eight cases in GaN, AlN and diamond (four from one experiment) r²SCAN puts the solute on the observed side of the core, as its size alone would, and in GaN it picks the dislocation that gathers more Al, but not the one that gathers more Mg. Binding energies in other hosts, and the charge levels, are unchecked. In 15 repeats, a cell with 1.8 times the atoms changed r²SCAN's binding by 0.025 eV (3%) on average, and by up to 0.08 eV (20%) for a charged dopant in GaAs. In 5, a longer line changed it by 0.016 eV (1%) on average. In 29 random cases, two searches from different seeds, one twice as wide and neither with exchanges of atoms, gave main values within 0.05 eV in 25. For a vacancy and an interstitial in SiC they differed by 0.6 and 0.7 eV (19 and 66%). In 6 cases the energy at some charge differed by over 0.1 eV, so the other charges and the levels are less sure. On 67 bindings in 14 semiconductors, r²SCAN in VASP differed by 0.024 eV (2%) on average, and at most by 0.18 eV (43%), for Cu in InP. That leaves out five in which VASP ended in another spin state, and those in which it gave no value. In 58 tests of r²SCAN, PBEsol and RPBE on small cells, these settings gave forces within 0.5% of those at 600 eV with the default cores.", "doubts": ["A charged defect's binding here includes the electrostatic potential of a charged line, which depends on the distance to the other core, and in a real crystal on its screening."], "charge": {"at_the_core": 1, "in_the_perfect_crystal": 1}, "binding_energy_eV": {"r²SCAN": 0.49, "HSE06": 0.51, "dielectric-dependent r²SCAN hybrid": 0.5}, "agreement": "All find attraction. They span 0.02 eV, or 4% of their mean size.", "by_charge": {"+3": {"r²SCAN at the core": "3 Cd + 2 Te at 2.76–3.11 Å, 0.0 μB, but not stable while the clean core is neutral, so the core itself may hold these carriers", "r²SCAN in the perfect crystal": "not calculated"}, "+2": {"r²SCAN at the core": "5 Te + 2 Cd at 3.07–3.83 Å, 1.0 μB, but not stable while the clean core is neutral, so the core itself may hold these carriers", "r²SCAN in the perfect crystal": "not calculated"}, "+1": {"r²SCAN at the core": "3 Cd + 2 Te at 2.80–3.25 Å, 0.0 μB", "r²SCAN in the perfect crystal": "4 Te at 2.83 Å, 0.0 μB", "binding_eV": {"r²SCAN": 0.49, "HSE06": 0.51}}, "0": {"r²SCAN at the core": "2 Cd + 2 Te at 2.80–2.88 Å, 1.0 μB, but not stable while the clean core is neutral, so the core itself may hold these carriers", "r²SCAN in the perfect crystal": "leaves electrons in a band"}, "−1": {"r²SCAN at the core": "2 Cd + 2 Te at 2.81–2.92 Å, 0.0 μB, but not stable while the clean core is neutral, so the core itself may hold these carriers", "r²SCAN in the perfect crystal": "leaves electrons in a band"}, "−3": {"r²SCAN at the core": "changes the other dislocation's bonds, probably by passing carriers to it", "r²SCAN in the perfect crystal": "not calculated"}}, "charge_levels": {"about": "Transitions between the charges that count, in eV above the perfect crystal's valence edge, so with no shallow, hydrogen-like ones. HSE06 has only the charges that r²SCAN makes stable, or nearly so, in or near its gap, at the core or in the crystal. The core's are given only within the window in which the clean core stays neutral, as judged by the clean array's bands and by opening or forming a bond to trap two carriers, with like trials of one.", "r²SCAN": {"crystal's_gap": 1.17, "in_the_perfect_crystal": "none found", "window": [0.67, 1.15], "at_the_core": "none found", "binding_eV_with_the_Fermi_level_at_the_window's_ends": [0.49, 0.49]}, "HSE06": {"crystal's_gap": 1.52, "in_the_perfect_crystal": "none found", "window": [0.93, 1.49], "at_the_core": "none found", "binding_eV_with_the_Fermi_level_at_the_window's_ends": [0.51, 0.51]}}, "by_place": {"about": "r²SCAN's binding at each unlike place that it relaxed, with the charge +1 there and in the perfect crystal.", "columns": ["x from the core's middle (Å)", "y", "the clean site's volume (% over the crystal's)", "nearest atoms", "binding (eV)"], "rows": [[1.0, 0.9, -0.8, "3 Cd + 2 Te at 2.80–3.25 Å", 0.49], [0.8, -0.1, -4.8, "5 Te + 1 Cd at 3.08–3.79 Å", 0.49], [1.0, 0.9, -0.6, "3 Cd + 2 Te at 2.80–3.24 Å", 0.48], [0.7, -0.1, -4.8, "3 Te + 2 Cd at 3.08–3.83 Å", 0.48], [0.7, -0.1, -5.1, "3 Te + 2 Cd at 3.08–3.81 Å", 0.48], [0.9, 0.9, -0.8, "2 Cd + 2 Te at 2.77–2.89 Å", 0.39], [3.8, -2.2, -6.7, "4 Te at 2.77–2.80 Å", 0.34], [3.8, -2.2, -6.7, "4 Te at 2.77–2.80 Å", 0.34], [-11.4, -11.7, 0.2, "4 Te at 2.83 Å", 0.0, "between the dislocations"], [-1.8, -4.7, 5.4, "4 Te at 2.84–2.89 Å", -0.1], [1.1, 0.9, -0.8, "3 Cd + 2 Te at 2.74–3.09 Å", -0.13], [1.1, 1.0, -0.8, "3 Cd + 2 Te at 2.77–3.12 Å", -0.33]]}, "structures_in_r²SCAN": {"about": "Of the main states. Atoms are given in Å from the guest, with z along the line, and at the core y normal to {111}. The crystal's nearest neighbours are 2.84 Å apart. A Löwdin charge depends on its basis, and suits only a comparison of the two places.", "clean_core": {"period_ang": 4.64, "in_9.27_ang_of_line": {"rings_of_3_4_5_or_7_atoms": {"5": 2, "7": 4}, "atoms_without_their_four_usual_neighbours": {"Cd bonded to 1 Cd and 2 Te": 4}}, "shortest_and_longest_bonds_ang": {"Cd–Te": [2.79, 2.97], "Cd–Cd": [2.66, 2.66]}, "least_and_greatest_bond_angle_deg": [76, 154]}, "at_the_core": {"ang_from_the_core's_middle": 1.4, "side": "the extra half-plane's (compressed)", "clean_site's_Voronoi_volume_percent_over_the_crystal's": -0.8, "clean_site's_neighbours": {"Cd": 1, "Te": 2}, "electron's_potential_energy_at_the_clean_site_over_the_far_atoms'_eV": 0.24, "nearest_atoms": "3 Cd + 2 Te at 2.80–3.25 Å", "ang_off_its_site": 1.0, "host_atoms_that_moved_over_0.3_bonds": 0, "Lowdin_charge_e": -0.6, "moment_added_to_the_cell_muB": 0.0, "charge_correction_eV": 0.06, "atoms": ["In 0.00 0.00 0.00", "Cd -0.86 -1.88 -1.89", "Te -0.28 2.82 0.17", "Te 2.84 -0.27 0.15", "Cd -0.91 -2.03 2.10", "Cd 0.13 0.29 3.23", "Te -3.04 -2.78 0.31", "Cd 2.80 -3.08 0.02", "Cd -1.85 3.23 -2.17", "Te 1.29 -3.71 -2.27", "Cd 3.94 0.61 -2.29", "Cd -1.86 3.41 2.50", "Te 1.31 -3.78 2.32", "Cd 2.33 4.03 0.11", "Cd 4.02 0.55 2.60", "Te -4.20 1.58 -2.11", "Cd -4.27 -1.37 -2.13"]}, "in_the_perfect_crystal": {"nearest_atoms": "4 Te at 2.83 Å", "ang_off_its_site": 0.0, "host_atoms_that_moved_over_0.3_bonds": 0, "Lowdin_charge_e": 0.19, "moment_added_to_the_cell_muB": 0.0, "charge_correction_eV": 0.06, "atoms": ["In 0.00 0.00 0.00", "Te -2.67 -0.94 0.00", "Te 0.00 2.83 0.00", "Te 1.33 -0.94 2.31", "Te 1.33 -0.94 -2.31", "Cd 4.06 0.02 -2.30", "Cd -1.36 3.79 -2.37", "Cd 1.33 -3.84 -2.30", "Cd 4.06 0.02 2.30", "Cd -4.03 0.02 2.37", "Cd -2.66 -3.84 0.00", "Cd 2.73 3.79 0.00", "Cd 1.33 -3.84 2.30", "Cd -4.03 0.02 -2.37", "Cd -1.36 3.79 2.37", "Cd -0.03 0.02 -4.67", "Cd -0.03 0.02 4.67"]}}, "run_times": ["r²SCAN relaxation of the host alone in the dipole's cell, with a search for lower electronic states, in our DFT code (624 atoms): 90 s on one H100.", "a search of a defect's sites and shapes, with the learned potential PET-MAD, 2 runs (576 to 624 atoms): 123 to 271 s each on 16 vCPUs (AMD EPYC, Intel Xeon).", "r²SCAN relaxation of the defect in the dipole's cell, with a search for lower electronic states, in our DFT code, 40 runs (624 atoms): 85 to 608 s each on one H100.", "relaxations with a learned potential, and not DFT, 9 runs (576 to 624 atoms): 3 to 18 s each on one shared H100.", "r²SCAN relaxation of the host after the guest has left, in the dipole's cell, with a search for lower electronic states, in our DFT code, 7 runs (624 atoms): 107 to 172 s each on one H100.", "HSE06 single point of the defect in the dipole's cell, with a search for lower electronic states, in our DFT code, 4 runs (624 atoms): 196 to 223 s each on one H100.", "HSE06 single point of the host alone in the dipole's cell, with a search for lower electronic states, in our DFT code (624 atoms): 216 s on one H100.", "r²SCAN relaxation of carriers that the clean core traps, in the dipole's cell, with a search for lower electronic states, in our DFT code, 7 runs (624 atoms): 167 to 563 s each on one H100.", "HSE06 single point of carriers that the clean core traps, in the dipole's cell, with a search for lower electronic states, in our DFT code, 2 runs (624 atoms): 215 to 216 s each on one H100.", "dielectric-dependent r²SCAN hybrid single point of the defect in the dipole's cell, with a search for lower electronic states, in our DFT code (624 atoms): 321 s on one H100.", "dielectric-dependent r²SCAN hybrid single point of the host alone in the dipole's cell, with a search for lower electronic states, in our DFT code (624 atoms): 301 s on one H100.", "r²SCAN relaxation of the host alone in the perfect supercell, with a search for lower electronic states, in our DFT code (576 atoms): 61 s on one H100.", "r²SCAN relaxation of the defect in the perfect supercell, with a search for lower electronic states, in our DFT code, 4 runs (576 atoms): 66 to 104 s each on one H100.", "HSE06 single point of the defect in the perfect supercell, with a search for lower electronic states, in our DFT code (576 atoms): 178 s on one H100.", "HSE06 single point of the host alone in the perfect supercell, with a search for lower electronic states, in our DFT code (576 atoms): 135 s on one H200.", "dielectric-dependent r²SCAN hybrid single point of the defect in the perfect supercell, with a search for lower electronic states, in our DFT code (576 atoms): 246 s on one H100.", "dielectric-dependent r²SCAN hybrid single point of the host alone in the perfect supercell, with a search for lower electronic states, in our DFT code (576 atoms): 201 s on one H200."]}